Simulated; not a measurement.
{"property": "adsorption energy", "adsorbate": "SiMe3Cl", "adsorbate_name": "chlorotrimethylsilane", "adsorbate_formula": "C3H9ClSi", "surface": "bare amorphous HfO₂", "series": ["Adsorption of SiMe3Cl on bare HfO₂, changing its form and face", "Adsorption of SiMe3Cl on amorphous HfO₂, changing how the surface is ended"], "definition": "The energy of the slab with one adsorbate, less those of the relaxed clean slab and the free adsorbate, so that a negative one means binding. It has no zero-point, thermal or spin–orbit term.", "method": "Plane-wave PAW DFT, with a dipole correction and Gaussian smearing of 0.01 eV, extrapolated to none. r²SCAN+rVV10 relaxed the slabs at a cutoff of 570 eV with the Γ point. rev-vdW-DF2, RPBE-D3, HSE06-D3 and ωB97M-V are self-consistent single points on those structures, at 510 eV (570 for ωB97M-V). D3 is the dftd3 library's, with zero damping for RPBE and Becke–Johnson damping for HSE06. The free adsorbate is in a box, at Γ, relaxed from a conformer that the learned potential OrbMol chose. The DFT code's cutoffs are the middle of a smooth edge, and its single points have its search for lower electronic states. The slab's runs have no spin, and that with the adsorbate was tested for a magnetic state.", "slab": "The slab was cut from a glass that the learned potential PET-MAD-S 1.6 quenched from the melt, and that r²SCAN+rVV10 relaxed to zero stress. Its lower part is held, and carries three split water molecules. That potential placed the water, and annealed the slab, and r²SCAN+rVV10 then chose among several forms. Its cell has 59 O, 28 Hf and 6 H, and one adsorbate on one side, which is 0.84 per nm².", "search": "The learned potential PET-MAD with D3 and another learned potential proposed poses from 240 starts and 48 further moves. DFT took a few steps in 13 trials, and went on to relax 6. The search was for the whole molecule, and didn't look for its reactions, whose products may lie much lower. Starts were put in contact, so a barrier may lie between the gas and a structure here.", "known_errors": "Against 25 measured energies of small molecules on bare MgO, TiO₂ and ZnO, r²SCAN+rVV10 passed our check. It missed them by 0.12 eV on average (20% of their mean), always binding too strongly, and changes between like cases by 0.08 eV (23%). The other methods' errors in the energies were 9% in rev-vdW-DF2, 17% in RPBE-D3, 24% in HSE06-D3 and 19% in ωB97M-V. None of those adsorbates had Cl or Si, so this case counts as unchecked. In 76 adsorptions of molecules on silicon and, less often, its oxide and nitride, mostly weak ones, the mean differences from our values corrected to CCSD(T) were 8% (0.05 eV) for r²SCAN+rVV10, 10% for rev-vdW-DF2, 12% for ωB97M-V, 15% for RPBE-D3 and 17% for HSE06-D3. In 70 random cases, two searches that were at least as thorough as this one differed by over 0.05 eV in five (by up to 1.2 eV, or about 50%), and in a sixth only one of them found a minimum with the molecule whole. So a lower structure is missed in a few per cent or more. In 25 cases, 1.3 to 2 times the area moved the energy by 0.02 eV on average (1%), and 0.19 at most. In 27 cases on nine crystalline faces, a slab half as thick again moved it by 0.01 eV on average (1%) and 0.08 at most, but on rutile TiO₂(110) the thickness moved it by up to 0.3 eV (12%). ", "notes": ["This is one patch of 1.2 nm² of one glass, whose sites differ from each other and from other patches'."], "adsorption_energy_eV": {"r²SCAN+rVV10": -1.08, "rev-vdW-DF2": -0.94, "RPBE-D3": -0.88, "HSE06-D3": -1.22, "ωB97M-V": -1.14}, "agreement": "The 5 functionals agree on the sign. They span 0.34 eV, or 31% of r²SCAN+rVV10's value.", "lower_product_from_another_start": {"about": "So in r²SCAN+rVV10 the whole adsorbate is at best metastable. The barrier to this wasn't calculated and may be high, and other products may lie lower.", "binding": "It is split into C3H9Si (bonded to the surface's O) and Cl (bonded to the surface's Hf). Within the adsorbate 1 Si–Cl bond opened.", "energy_from_the_same_zero_eV": {"r²SCAN+rVV10": -3.01, "rev-vdW-DF2": -2.58, "RPBE-D3": -2.36, "HSE06-D3": -3.19, "ωB97M-V": -3.16}}, "log10_of_the_desorption_rate_per_s": {"about": "Only an estimate, which takes the binding energy for the barrier. Its prefactor of 1e16 per second is assumed, and could be off by two or three powers of ten. Each 0.1 eV of error in the energy is about another, and r²SCAN+rVV10 mostly binds too strongly, so the true rate is probably higher, and may lie outside the range. A reaction may come first.", "150 °C": {"r²SCAN+rVV10": 3, "range_over_the_functionals": [1, 6]}, "300 °C": {"r²SCAN+rVV10": 7, "range_over_the_functionals": [5, 8]}}, "in_r²SCAN+rVV10": {"geometry": {"about": "A bond here is a distance within 0.4 Å of the sum of two covalent radii, or 0.3 Å with H.", "binding": "Its Cl is bonded to 1 Hf of the surface.", "bonds_to_the_surface": {"adsorbate Cl (which had bonds to 1 Si) to surface Hf (which had bonds to 5 O)": {"ang": [2.67], "bond_index_ICOBI": [0.39]}}, "height_of_its_lowest_Cl_over_the_outermost_O_ang": 0.71, "its_most_changed_bonds_free_and_adsorbed_ang": {"Si–Cl": [[2.081, 2.17]], "Si–C": [[1.859, 1.844], [1.859, 1.852], [1.859, 1.857]]}, "largest_move_in_the_slab_but_for_H_ang": {"O": 0.18}, "shortest_distance_to_its_periodic_images_ang": 6.46}, "parts_of_the_energy_eV": {"straining_the_slab": 0.15, "straining_the_adsorbate": 0.14, "between_its_periodic_images_without_the_slab": 0.0, "joining_the_two_in_those_shapes": -1.37}, "rVV10's_term_within_the_whole_eV": -0.38, "bader_charges_e": {"net_on_the_adsorbate's_atoms": 0.07, "at_its_closest_bonds_before_and_after": {"adsorbate Cl (which had bonds to 1 Si)": [-0.81, -0.76], "surface Hf (which had bonds to 5 O)": [2.67, 2.68]}}, "dipole_of_the_free_adsorbate_debye": 2.26, "shift_of_the_vacuum_level_on_adsorption_eV": -0.95, "other_relaxed_structures": [{"binding": "Its Cl is bonded to 1 Hf of the surface.", "closest_bonds": ["adsorbate Cl (which had bonds to 1 Si) to surface Hf (which had bonds to 5 O), 2.71 Å"], "energy_from_the_same_zero_eV": -1.05}, {"binding": "Its H is near enough to the surface's Hf for a long or partial bond.", "closest_bonds": ["adsorbate H (which had bonds to 1 C) to surface Hf (which had bonds to 6 O), 2.55 Å"], "energy_from_the_same_zero_eV": -0.89}], "structure": {"about": "In Å, from the slab's nearest atom, with z along the outward normal.", "cell_ang": [[11.045, 0.0, 0.0], [-0.301, 10.819, 0.0], [0.0, 0.0, 32.0]], "adsorbate": ["Si -1.73 -2.83 2.49", "C -0.92 -3.10 4.14", "H -1.63 -2.85 4.93", "H -0.61 -4.14 4.27", "H -0.04 -2.47 4.25", "C -3.14 -4.00 2.19", "H -3.94 -3.77 2.89", "H -3.54 -3.90 1.18", "H -2.83 -5.04 2.33", "C -2.11 -1.05 2.18", "H -2.91 -0.94 1.44", "H -2.43 -0.59 3.12", "H -1.24 -0.52 1.79", "Cl -0.15 -3.52 1.16"], "nearest_atoms_of_the_slab": ["O 0.00 0.00 0.00", "O -4.58 -3.87 -1.04", "O -2.13 -2.13 -0.78", "Hf -1.08 -3.84 -1.31", "O -2.21 -5.69 -0.83", "O 0.28 -5.39 -1.29", "O -4.46 -0.20 -1.22", "Hf -3.90 -2.08 -1.88", "Hf -0.77 -0.48 -1.77", "Hf -3.79 -5.52 -2.09", "O -0.04 -2.52 -2.40", "O 3.14 -4.92 -0.33"]}}, "orbital_levels_from_the_vacuum_eV": {"about": "A thin slab's edges differ from a thick crystal's, and may be those of either face. An empty level within 1.2 eV of the vacuum is left out.", "r²SCAN+rVV10": {"clean_slab_over_the_whole_zone": {"highest_filled": -7.07, "lowest_empty": -2.8}, "free_adsorbate": {"highest_filled": -7.3}, "with_the_adsorbate_on_the_mesh": {"highest_filled": -6.13, "lowest_empty": -1.77, "shares_of_those_on_the_adsorbate": [0.0, 0.01]}}, "HSE06": {"clean_slab_over_the_whole_zone": {"highest_filled": -7.76, "lowest_empty": -2.43}, "free_adsorbate": {"highest_filled": -7.95}, "with_the_adsorbate_on_the_mesh": {"highest_filled": -6.83, "lowest_empty": -1.38, "shares_of_those_on_the_adsorbate": [0.0, 0.03]}}}, "runs_below": "They are those on the slab with its adsorbate, and any that ran out of memory. The references' had like inputs, and are left out with their warnings. The first steps were stopped after six on purpose, which the DFT code can call a failure.", "run_times": ["relaxations with a learned potential, and not DFT (107 atoms): 35 s on one shared H100.", "search for poses with the learned potential PET-MAD-S 1.6.0 and D3 (107 atoms): 898 s on 16 vCPUs (Intel Xeon).", "r²SCAN+rVV10 first steps from several poses in the DFT code, 4 runs (107 atoms): 345 to 617 s each on 8 vCPUs (AMD EPYC, Intel Xeon).", "r²SCAN+rVV10 relaxation, 5 runs (107 atoms): 123 to 714 s each on 8 vCPUs (Intel Xeon).", "run in the DFT code that needed more memory, 6 runs: 189 to 773 s each on 8 vCPUs (AMD EPYC, Intel Xeon).", "r²SCAN+rVV10 single point, 4 runs (107 atoms): 115 to 343 s each on 16 vCPUs (AMD EPYC, Intel Xeon).", "rev-vdW-DF2 and RPBE single points, 2 runs (107 atoms): 48 to 116 s each on 8 vCPUs (AMD EPYC, Intel Xeon).", "HSE06 single point, 2 runs (107 atoms): 832 to 994 s each on 8 vCPUs (Intel Xeon).", "ωB97M-V single point, 2 runs (107 atoms): 1,302 to 4,082 s each on 16 vCPUs (AMD EPYC, Intel Xeon)."]}